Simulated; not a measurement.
{"formula": "Zn2P4O12·8H2O", "space_group": "P-1", "property": "electric field gradients and quadrupole couplings", "method": {"name": "r²SCAN", "program": "dft", "known_error": "In our tests on 74 crystals, 83 quadrupole couplings of various elements lay typically 10% from the measured ones, and within 25% four times in five, though small ones can be far off."}, "notes": ["The gradients are for atoms at rest. Vzz is the tensor's principal value of largest size. A coupling is the size of eQVzz/h, for the isotope's tabulated quadrupole moment Q (Stone, IAEA, INDC(NDS)-0833, 2021). A site's number counts its element's sites in the structure's order.", "Our tests had no ²H. Where water or a CH₃, NH₃ or NH₄ group turns, a measured coupling is an average, and can be far smaller.", "The remaining notes are on the crystal's structure and ground state.", "A real form can lie above another if it is made at high pressure or temperature. DFT can also misrank two forms, as r²SCAN puts rutile above anatase, and hcp Co above bcc.", "The gap in r²SCAN is typically 20 to 30% too narrow, by our tests."], "caution": "Some of these results are doubtful; see the notes after them.", "structure": {"cell": {"a": 7.066, "b": 7.121, "c": 8.619, "alpha": 101.37, "beta": 106.2, "gamma": 96.43}, "sites": [["Zn", "1a", 0, 0, 0], ["Zn", "1g", 0, 0.5, 0.5], ["H", "2i", 0.0228, 0.3553, 0.7778], ["H", "2i", 0.1685, 0.5441, 0.26], ["H", "2i", 0.1997, 0.7724, 0.8679], ["H", "2i", 0.2527, 0.324, 0.0216], ["H", "2i", 0.2702, 0.1704, 0.8721], ["H", "2i", 0.3323, 0.8756, 0.0542], ["H", "2i", 0.4213, 0.6519, 0.1801], ["H", "2i", 0.4867, 0.4788, 0.712], ["P", "2i", 0.2703, 0.175, 0.4157], ["P", "2i", 0.34, 0.9054, 0.6302], ["O", "2i", 0.0452, 0.5605, 0.2872], ["O", "2i", 0.1679, 0.1314, 0.2351], ["O", "2i", 0.1729, 0.2227, 0.9225], ["O", "2i", 0.1975, 0.8133, 0.9826], ["O", "2i", 0.2143, 0.985, 0.4796], ["O", "2i", 0.2026, 0.7487, 0.6566], ["O", "2i", 0.2429, 0.3515, 0.5275], ["O", "2i", 0.395, 0.5221, 0.1971], ["O", "2i", 0.4461, 0.0705, 0.7771], ["O", "2i", 0.5082, 0.1949, 0.4521]], "relaxed_in": "r²SCAN", "starting_structure": "a calculated one from the Materials Project"}, "values": {"sites": {"Zn1": {"Vzz_1e21_V_per_m2": 4.46, "asymmetry": 0.57, "Vzz_axis": "towards a neighbouring O", "isotope": "67Zn", "quadrupole_coupling_size_MHz": 13.2, "highest_NQR_line_MHz": 3.74}, "Zn2": {"Vzz_1e21_V_per_m2": -1.85, "asymmetry": 0.17, "Vzz_axis": "towards a neighbouring O", "isotope": "67Zn", "quadrupole_coupling_size_MHz": 5.45, "highest_NQR_line_MHz": 1.62}, "H1": {"Vzz_1e21_V_per_m2": 3.6, "asymmetry": 0.14, "isotope": "2H", "quadrupole_coupling_size_MHz": 0.249, "highest_NQR_line_MHz": 0.195}, "H2": {"Vzz_1e21_V_per_m2": 3.52, "asymmetry": 0.15, "isotope": "2H", "quadrupole_coupling_size_MHz": 0.243, "highest_NQR_line_MHz": 0.192}, "H3": {"Vzz_1e21_V_per_m2": 3.45, "asymmetry": 0.11, "isotope": "2H", "quadrupole_coupling_size_MHz": 0.238, "highest_NQR_line_MHz": 0.185}, "H4": {"Vzz_1e21_V_per_m2": 3.36, "asymmetry": 0.11, "isotope": "2H", "quadrupole_coupling_size_MHz": 0.232, "highest_NQR_line_MHz": 0.18}, "H5": {"Vzz_1e21_V_per_m2": 3.43, "asymmetry": 0.12, "isotope": "2H", "quadrupole_coupling_size_MHz": 0.237, "highest_NQR_line_MHz": 0.185}, "H6": {"Vzz_1e21_V_per_m2": 3.51, "asymmetry": 0.09, "isotope": "2H", "quadrupole_coupling_size_MHz": 0.243, "highest_NQR_line_MHz": 0.188}, "H7": {"Vzz_1e21_V_per_m2": 3.97, "asymmetry": 0.1, "isotope": "2H", "quadrupole_coupling_size_MHz": 0.274, "highest_NQR_line_MHz": 0.213}, "H8": {"Vzz_1e21_V_per_m2": 3.76, "asymmetry": 0.12, "isotope": "2H", "quadrupole_coupling_size_MHz": 0.26, "highest_NQR_line_MHz": 0.203}, "P1": {"Vzz_1e21_V_per_m2": -7.56, "asymmetry": 0.71}, "P2": {"Vzz_1e21_V_per_m2": -6.94, "asymmetry": 0.56}, "O1": {"Vzz_1e21_V_per_m2": -15.5, "asymmetry": 0.59, "isotope": "17O", "quadrupole_coupling_size_MHz": 9.62, "highest_NQR_line_MHz": 2.72}, "O2": {"Vzz_1e21_V_per_m2": 9.87, "asymmetry": 0.12, "isotope": "17O", "quadrupole_coupling_size_MHz": 6.11, "highest_NQR_line_MHz": 1.83}, "O3": {"Vzz_1e21_V_per_m2": -12.1, "asymmetry": 0.84, "isotope": "17O", "quadrupole_coupling_size_MHz": 7.47, "highest_NQR_line_MHz": 2.03}, "O4": {"Vzz_1e21_V_per_m2": -12.4, "asymmetry": 0.82, "isotope": "17O", "quadrupole_coupling_size_MHz": 7.7, "highest_NQR_line_MHz": 2.1}, "O5": {"Vzz_1e21_V_per_m2": 13.4, "asymmetry": 0.45, "isotope": "17O", "quadrupole_coupling_size_MHz": 8.28, "highest_NQR_line_MHz": 2.39}, "O6": {"Vzz_1e21_V_per_m2": 8.66, "asymmetry": 0.25, "isotope": "17O", "quadrupole_coupling_size_MHz": 5.36, "highest_NQR_line_MHz": 1.59}, "O7": {"Vzz_1e21_V_per_m2": 8.76, "asymmetry": 0.31, "isotope": "17O", "quadrupole_coupling_size_MHz": 5.42, "highest_NQR_line_MHz": 1.6}, "O8": {"Vzz_1e21_V_per_m2": -14.1, "asymmetry": 0.77, "isotope": "17O", "quadrupole_coupling_size_MHz": 8.74, "highest_NQR_line_MHz": 2.4}, "O9": {"Vzz_1e21_V_per_m2": 8.34, "asymmetry": 0.17, "isotope": "17O", "quadrupole_coupling_size_MHz": 5.16, "highest_NQR_line_MHz": 1.54}, "O10": {"Vzz_1e21_V_per_m2": 13.8, "asymmetry": 0.25, "isotope": "17O", "quadrupole_coupling_size_MHz": 8.56, "highest_NQR_line_MHz": 2.54}}}, "ground_state": {"method": "r²SCAN", "program": "dft", "energy_above_hull_meV_per_atom": 22, "magnetic_order": "none"}, "notes_on_the_results": {"notes": ["Where the asymmetry is near 1, Vzz's sign and axis say little.", "The remaining notes are on the crystal's structure and ground state.", "The crystal lies 22 meV per atom above another structure of this formula, one from the Materials Project in space group P2_1/c."]}, "run_times": {"this_property": ["r²SCAN single point with electric field gradients (42 atoms, 120 k-points): 15 s on 16 vCPUs (AMD EPYC)."]}}